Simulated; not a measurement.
{"formula": "Y4RuSb", "space_group": "C2/c", "property": "Mössbauer parameters", "of": {"nucleus": "99Ru"}, "method": {"name": "r²SCAN", "program": "dft", "known_error": "In our tests its isomer shifts missed 11 measured ones by 0.06 mm/s on average, of a range of 1.9."}, "notes": ["The parameters are for atoms at rest. Velocities are for the γ ray of 89.4 keV. The coupling is eQVzz, for the excited level's tabulated quadrupole moment Q of +231 mb (Stone, IAEA, INDC(NDS)-0833, 2021).", "The isomer shift is against Ru metal, from the density at the nucleus by a straight line that is fitted to the measured shifts of 11 sites. Four of those are complex ions, which we calculated in salts of our own choice. We haven't compared this nucleus's calculated couplings with measured ones.", "Spin–orbit coupling is left out, which can move the gradients at and beside Sb. In our tests it moved some heavy elements' by next to nothing, and Bi's in Bi₂Se₃ by over half."], "values": {"sites": {"Ru": {"isomer_shift_mm_per_s": 0.15, "quadrupole_coupling_mm_per_s": -0.75, "Vzz_1e21_V_per_m2": -9.7, "asymmetry": 0.35, "Vzz_axis": "towards a neighbouring Ru"}}}, "structure": {"cell": {"a": 9.048, "b": 13.427, "c": 6.256, "beta": 118.12}, "sites": [["Y", "8f", 0.1127, 0.1727, 0.0781], ["Y", "8f", 0.2225, 0.433, 0.3215], ["Ru", "4e", 0, 0.0006, 0.25], ["Sb", "4e", 0, 0.6273, 0.25]], "relaxed_in": "r²SCAN", "starting_structure": "a calculated one from the Alexandria database"}, "ground_state": {"method": "r²SCAN", "program": "dft", "energy_above_hull_meV_per_atom": 62, "magnetic_order": "none"}, "notes_on_the_results": {"notes": ["By Löwdin's projections, Ru's d orbitals hold 7.50 electrons, and dxy + dx²−y² − (dxz + dyz)/2 − dz² is +0.05, with z along the axis of Vzz. These counts move charge from anions to cations, so they compare only between sites with like neighbours, and to about 0.03 electron. A positive imbalance makes Vzz more positive, but uneven p orbitals, which aren't counted, often outweigh it."]}, "run_times": {"this_property": ["r²SCAN single point with electric field gradients, 2 runs (12 atoms): 17 s (288 k-points) and 43 s (576 k-points) on 16 vCPUs.", "r²SCAN single point (12 atoms, 288 k-points): 34 s on 16 vCPUs (Intel Xeon).", "Together these used 25 vCPU-minutes."]}}